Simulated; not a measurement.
{"formula": "In4AsP3", "space_group": "Amm2", "property": "point defect", "of": {"defect": "C on P's site", "site": ["P", "4d", 0, 0.2493, 0.6208]}, "method": {"name": "r²SCAN+rVV10 supercell at one k-point, searched from several starting structures in PBEsol, corrected for its size, and set against HSE06's band edges", "program": "VASP 6.6.1, with our DFT code for the band edges and the permittivity, and pydefect 0.10.1 for the correction", "known_error": "Twenty-four acceptors' levels were 0.26 eV from measured ones on average, and mostly too deep; formation energies were 0.5 eV off for Schottky and Frenkel pairs, nearly all in halides, and a like calculation of neutral oxygen vacancies was 0.8 eV off."}, "notes": ["Charges from +1 to −3 were calculated, in a supercell of 48 atoms whose images lie 11.1 Å apart. There, at one mean-value k-point, away from Γ, VASP relaxed 16 defect structures with PBEsol, and then, with r²SCAN+rVV10, the best at each charge that the defect held. A relaxation stops, often at its first step in the second functional, once it is predicted to gain under 4 meV more in the first or 8 meV in the second, and that gain is counted. One that runs out of steps may have up to 50 meV left. The size correction (after Kumagai and Oba) uses a static permittivity of 13.1 to 13.2 by axis. Of two sites it is on the one that is lowest at a charge of −1, by 0.02 eV in PBEsol. Its other charges were started only there, and on another site its levels may differ.", "Only the nearest neighbours are listed, so longer bonds may be left out."], "caution": "Some of these results are doubtful; see the notes after them.", "structure": {"cell": {"a": 4.195, "b": 8.392, "c": 11.87}, "sites": [["In", "2a", 0, 0, 0], ["In", "2a", 0, 0, 0.4955], ["In", "4e", 0.5, 0.2456, 0.2438], ["As", "2b", 0.5, 0, 0.8704], ["P", "2b", 0.5, 0, 0.371], ["P", "4d", 0, 0.2493, 0.6208]], "relaxed_in": "r²SCAN+rVV10", "starting_structure": "a calculated one from the Materials Project"}, "values": {"host_band_gap_eV": 1.1, "stable_charges": [0, -1], "transition_levels": [{"charges": "0/-1", "above_valence_band_eV": 0.02, "below_conduction_band_eV": 1.08, "kind": "shallow acceptor"}], "formation_energy_with_fermi_level_at_valence_band_top_eV": {"0": 2.98, "-1": 3.0}, "formation_energy_with_fermi_level_in_mid_gap_eV": 2.45, "growth_for_these_energies": {"favours_the_defect": "most", "chemical_potentials_from_elements_at_0_K_eV": {"C": 0.0, "P": -0.7}, "in_equilibrium_with": ["elemental C", "elemental In", "solid InAs from the Materials Project"]}}, "ground_state": {"method": "r²SCAN+rVV10", "program": "our DFT code", "energy_above_hull_meV_per_atom": 4, "magnetic_order": "none"}, "notes_on_the_results": {"notes": ["Aligned by the mean electrostatic potential, HSE06's valence-band top lies 0.20 eV below r²SCAN+rVV10's, and its conduction-band bottom 0.13 eV above r²SCAN+rVV10's, whose gap is 0.77 eV with the supercell's settings. Unless it is said below, a deep level stays put while those edges move, so its depth changes by that edge's shift.", "The level (0/−1) is shallow: no deeper state of its hole was found by a search that began in PBEsol, and a hydrogen-like model with a calculated band mass of 0.3 free-electron masses binds it by roughly 0.023 eV.", "At a charge of −1, it has 4 In at 2.23 Å, where P had 4 In at 2.56 Å.", "These energies put the crystal 4 meV per atom above its competing phases of other formulas, which is within the functional's error, so it is taken as level with them, which narrows the chemical potentials' range or fixes them.", "With the Fermi level at the valence-band top, the formation energy is 4.46 eV at a charge of +1. By these runs that charge is never stable, and in a larger cell the defect may not keep it.", "The remaining notes are on the crystal's structure and ground state.", "At its size, the gap in r²SCAN+rVV10 is typically 20 to 40% too narrow, by our tests, and can be under half the real one."]}, "run_times": {"this_property": ["Our DFT code, r²SCAN single point, 2 runs (8 atoms): 9 s (54 k-points) and 14 s (225 k-points) on 4 vCPUs (AMD EPYC).", "Our DFT code, r²SCAN single point with band energies (8 atoms, 120 k-points, bands at 124 k-points): 11 s on 16 vCPUs (AMD EPYC).", "Our DFT code, r²SCAN single point with band energies, 2 runs (8 atoms, bands at 4 k-points): 7 s (96 k-points) and 10 s (120 k-points) on 4 vCPUs (AMD EPYC).", "Our DFT code, HSE06 single point with band energies (8 atoms, 105 k-points, bands at 1 k-point): 61 s on 16 vCPUs (AMD EPYC).", "Our DFT code, r²SCAN DFPT Γ-point phonons, permittivity and Born charges with their ground state (8 atoms, 225 k-points, further k-points of its own for the field's response): 78 s on 16 vCPUs (AMD EPYC).", "pydefect, finite-size charge corrections, 15 runs: 2 to 3 s each on 4 vCPUs (AMD EPYC), summing to 39 s.", "Its runs, timed or not, include those on the perfect crystal, and any on an element, but not those behind its hull of competing phases."]}}